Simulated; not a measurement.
{"formula": "Sc5Ga2Al", "space_group": "I4/mcm", "property": "plasma frequency and Fermi velocity", "method": {"name": "r²SCAN", "program": "The DFT code and BoltzTraP2 26.3.1", "known_error": "In our tests on 28 metals, its plasma frequencies missed the measured ones by 13% in the median and were mostly too high, most of all in the magnets Fe and FeSn, at 1.7 and 2.6 times the measured."}, "notes": ["BoltzTraP2 interpolated the bands from 1183 irreducible k-points. The sums over the Fermi surface are at 300 K, without spin–orbit coupling. The plasma frequency is Drude's, unscreened. All electrons are taken to have one mean free path λ, which isn't calculated. Correlations that make electrons heavier are left out.", "These are the figures of the magnetic order that is given, and can change much with that order."], "caution": "The crystal's structure or ground state is in some doubt; see the notes after the results.", "structure": {"cell": {"a": 7.224, "c": 13.047}, "sites": [["Sc", "4c", 0, 0, 0], ["Sc", "16l", 0.1669, 0.6669, 0.1459], ["Ga", "8h", 0.3727, 0.8727, 0], ["Al", "4a", 0, 0, 0.25]], "relaxed_in": "r²SCAN", "starting_structure": "a calculated one from the Alexandria database"}, "values": {"plasma_frequency_eV": 1.88, "rms_fermi_velocity_1e5_m_per_s": 1.9, "resistivity_times_mean_free_path_1e-16_ohm_m2": 29.3, "lowest_plasma_frequency_eV": 1.65, "highest_plasma_frequency_eV": 1.99, "resistivity_times_mean_free_path_along_best_axis_1e-16_ohm_m2": 26.7, "resistivity_times_mean_free_path_along_worst_axis_1e-16_ohm_m2": 36.4, "spin_polarisation_of_current_percent": 12}, "ground_state": {"method": "r²SCAN", "program": "dft", "energy_above_hull_meV_per_atom": 33, "magnetic_order": "ferromagnetic", "kind_of_order_is_decided_in_this_method": false}, "notes_on_the_results": {"notes": ["The plasma frequency is 1.99 eV in the ab plane and 1.65 along c, with a root mean square of 1.88.", "The resistivity times λ is 26.7 × 10⁻¹⁶ Ω m² in the ab plane and 36.4 along c, with a harmonic mean of 29.3.", "The mean plasma frequency is 1.41 eV for the majority spin and 1.25 eV for the minority spin, which add in squares. In these sums the two spins have 0.44 and 0.36 states per eV and atom, with root-mean-square velocities of 1.92 and 1.88 × 10⁵ m/s. With one relaxation time, the current's spin polarisation is 12%, in favour of the majority spin.", "The remaining notes are on the crystal's structure and ground state.", "The magnetic order is undecided, since the lowest states are too close to rank with confidence. DFT often gives a metal weak moments that the real one lacks, so this one's may not be real."]}, "run_times": {"this_property": ["r²SCAN single point with band energies, 10 runs (16 atoms, 245 k-points, spin-polarised): from 36 s (bands at 66 k-points) to 1.8 min (bands at 320 k-points) on 16 vCPUs (AMD EPYC), summing to 13 min.", "BoltzTraP2, band interpolation and Boltzmann transport, 5 runs (16 atoms, 26 bands): from 8 s (30 irreducible k-points) to 28 s (1,183 irreducible k-points) on 4 vCPUs (AMD EPYC), summing to 65 s.", "Together these used 3.5 vCPU-hours."]}}